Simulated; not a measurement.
{"formula": "Ca2Ir4ZnSi3", "space_group": "P-4m2", "property": "Bader charges", "method": {"name": "r²SCAN, with Bader's analysis of the density", "program": "our DFT code", "known_error": "In our tests on over 100 crystals, our DFT code's and VASP's mean charges of an element differed by 0.01 e in the median, and by about 0.3 e at most, in perchlorates, where our DFT code's match a calculation with all the electrons."}, "notes": ["Sites are numbered by element in the order of the structure's list, and are given only where an element's atoms differ by 0.05 e or more.", "A Bader charge is not an oxidation state: in a salt it's usually smaller, and in an alloy it also counts how the atoms share the space.", "Our own script averages the atoms' charges, and gives any maximum of the density on a bond between two like atoms of a non-metal or metalloid to those atoms.", "Electrons between the atoms, as in an electride, count as an atom's unless the density has a maximum there.", "The values leave out spin–orbit coupling."], "values": {"mean_charges_e": {"Ca": 1.44, "Ir": -1.66, "Zn": 0.4, "Si": 1.12}, "charges_of_unlike_sites_e": {"Ir1": -1.52, "Ir2": -1.52, "Ir3": -1.79, "Si1": 0.79, "Si2": 1.28}, "mean_basin_volumes_Å3": {"Ca": 12.5, "Ir": 24.5, "Zn": 12.3, "Si": 11.2}}, "structure": {"cell": {"a": 4.126, "c": 9.914}, "sites": [["Ca", "2g", 0, 0.5, 0.2515], ["Ir", "1a", 0, 0, 0], ["Ir", "1b", 0.5, 0.5, 0], ["Ir", "2g", 0, 0.5, 0.6361], ["Zn", "1c", 0.5, 0.5, 0.5], ["Si", "1d", 0, 0, 0.5], ["Si", "2g", 0, 0.5, 0.8751]], "relaxed_in": "r²SCAN", "starting_structure": "a calculated one from the Alexandria database"}, "ground_state": {"method": "r²SCAN", "program": "our DFT code", "energy_above_hull_meV_per_atom": 24, "magnetic_order": "none"}, "run_times": {"this_property": ["Our DFT code, r²SCAN single point with Bader charges (10 atoms, 576 k-points): 71 s on 4 vCPUs (AMD EPYC)."]}}